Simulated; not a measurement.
{"formula": "Rb4NpO6", "space_group": "R-3c", "property": "refractive index and optical absorption", "method": {"name": "r²SCAN by independent particles, moved to HSE06's gap, without excitons, local fields, phonons or spin–orbit coupling", "program": "dft"}, "notes": ["Optical spectrum by independent particles, in the DFT code with r²SCAN, without excitons, local fields, phonons or spin–orbit coupling. Every transition is moved up by 0.83 eV, which makes the least direct gap 0.98 eV, as in HSE06. That is also its band gap.", "The remaining notes are on the crystal's structure and ground state.", "The ground state's two gaps alone don't show whether spin–orbit coupling has inverted the bands.", "r²SCAN can choose the wrong magnetic order, or give one to a crystal that really has none."], "caution": "Some of these results are doubtful; see the notes after them.", "structure": {"cell": {"a": 10.69, "c": 13.891}, "sites": [["Rb", "6a", 0, 0, 0.25], ["Rb", "18e", 0.3503, 0, 0.25], ["Np", "6b", 0, 0, 0], ["O", "36f", 0.0119, 0.1545, 0.4142]], "relaxed_in": "r²SCAN", "starting_structure": "a calculated one from the Alexandria database"}, "values": {"refractive_index_at_589_nm": null, "onset_of_direct_absorption_at_1_per_μm_eV": null}, "ground_state": {"method": "r²SCAN", "program": "dft", "energy_above_hull_meV_per_atom": 83, "magnetic_order": "ferromagnetic", "kind_of_order_is_decided_in_this_method": false}, "notes_on_the_results": {"notes": ["The unshifted direct gap is under 0.15 eV. The dipoles grow as one over that gap, and a shift doesn't shrink them, so the absorption near the edge can be far too high. So none of the figures in these notes is given as a value.", "The transition across r²SCAN's least direct gap, at Γ, is forbidden or nearly so: its Kane energy 2|p|²/m is under 0.01 eV. The first one at that point whose mean Kane energy is 1 eV or more lies 3.00 eV higher.", "Averaged over polarisations, absorption reaches 1 per μm (10⁴ cm⁻¹) at 1.14 eV, which is 0.16 eV above the band gap of 0.98 eV, and 10 per μm at 1.51 eV. At 589 nm (2.10 eV) there is none.", "The polarisations' onsets lie close together: their spread, from where one reaches 1 per μm to where all do, is 0.07 eV.", "Up to 8 eV, the mean ε₂, smoothed by 0.1 eV, has 5 peaks, of which the lowest in energy and the most prominent are 2.6 at 1.5 eV, 1.3 at 2.7 eV, 6.5 at 4.0 eV and 4.7 at 6.7 eV.", "With the ions held, the mean permittivity is 4.19 in the static limit, for a long-wave index of 2.05 and a birefringence of 0.037. At 589 nm the mean refractive index is 1.87 (1.71 across c and 2.15 along c), with a birefringence of 0.439. That photon's energy lies above the direct gap, so the index there is the real part of a complex one, and can change fast with the wavelength. The mean index rises by 0.4608 from 656 to 486 nm, for an Abbe number of 1.9, which doesn't count, since the crystal absorbs at or near those wavelengths.", "Sunlight (AM1.5G) offers 49.3 mA/cm² above the band gap of 0.98 eV, of which a film 500 nm thick on a mirror, with no reflection at its front, absorbs 33.7. With only the radiative loss of a perfect absorber with that gap, the film's efficiency would be 21.1%.", "The shift exceeds the gap that it corrects, so the strength of the absorption near the edge is uncertain. In a magnet one shift for all transitions is crude, and those within an ion's own shell, which colour many such crystals, are missing. With Np, spin–orbit coupling could lower the edge by anything from almost nothing to about 1.2 eV, and no value from this spectrum is corrected for that. If p, d or f levels of Np form a band edge, spin–orbit coupling mixes them, which can brighten a weak or forbidden transition, though not one that parity forbids. r²SCAN misplaces the f levels of Np, so the transitions from or to them are unreliable.", "The remaining notes are on the crystal's structure and ground state.", "The magnetic order is undecided, since a rougher run with opposed spins, which are slight within the atomic spheres, ended near or below parallel spins and wasn't followed up.", "In r²SCAN, a gap as narrow as this crystal's is often half the real one, or less."], "on_the_method": {"known_error": "Our tests don't cover a spectrum that fails its checks."}}, "run_times": {"this_property": ["HSE06 single point with band energies, 2 runs (22 atoms, 3×3×3 k-mesh, spin-polarised): 6.0 min (bands at 3 k-points) and 7.1 min (bands at 4 k-points) on 16 vCPUs (Intel Xeon).", "PBEsol+U single point (22 atoms, 2×2×2 k-mesh, spin-polarised): 26 s on 4 vCPUs (Intel Xeon).", "HSE06 single point (22 atoms, 3×3×3 k-mesh, spin-polarised): 4.1 min on 16 vCPUs (Intel Xeon).", "r²SCAN single point with independent-particle optics, 2 runs (22 atoms, 108 k-points, spin-polarised): 44 s (1 k-point for the optics, 51 empty bands) and 18 min (111 empty bands, k·p interpolation between the k-points) on 16 vCPUs (Intel Xeon).", "Together these used 9.6 vCPU-hours."]}}